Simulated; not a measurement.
{"formula": "YScZn4", "space_group": "Immm", "property": "orbital make-up of the electronic states", "method": {"name": "r²SCAN, with Löwdin's projections of the states", "program": "our DFT code", "known_error": "In our tests on 61 crystals, our DFT code and VASP agreed within 0.05 eV on a centre and 1 point on a share nine times in ten, but another choice of orbitals often changes a share by 10 to 60% of itself, and typically moves a centre by 0.1 eV, or by 0.3 for an early metal's d and 0.7 for a metal's p."}, "notes": ["Our DFT code projects the states on free atoms' orbitals, made orthogonal by Löwdin's method, and our own script averages over energy, so counts and shares are approximate.", "A shell's centre is the mean energy of the middle 80% of its filled states, over all its element's atoms, and its marks are the means around their 10% and 90% points. Its count includes its share of the bonds, so a formally empty shell has one too.", "In our tests against measurement (in arXiv:1505.05245 and arXiv:2007.11150), r²SCAN put the d states of Zn and Cd 1.6 to 3.2 eV too high.", "Energies are from the Fermi level, and states are counted down to −17 eV. A shell may have gaps between its marks, so its centre is a mean and needn't be a level. Weight in a distant band can pull a mark far out, and the centre too.", "Densities of states are of both spins, and are converged to about 5%, except beside narrow peaks and in dips. Those at the Fermi level are averaged over about 0.1 eV, so beside a steep edge they take in its tail.", "The rest of the states lies in shells that aren't named, such as most elements' outer s, or in no orbital, as between the atoms. Most metals' empty p shells aren't projected on, so their neighbours' counts and shares take in part of that weight.", "The d shells of Y and Sc are wide enough to take in part of the neighbours' states, so their weight in the filled states and at the Fermi level can be too high."], "structure": {"cell": {"a": 4.348, "b": 6.757, "c": 7.579}, "sites": [["Y", "2a", 0, 0, 0], ["Sc", "2d", 0.5, 0, 0.5], ["Zn", "8l", 0, 0.2366, 0.3338]], "relaxed_in": "r²SCAN", "starting_structure": "a calculated one from the Alexandria database"}, "values": {"filled_shells": {"Y 4d": {"electrons_per_atom": 2.8, "centre_eV": -1.98, "lower_mark_eV": -5.8, "upper_mark_eV": -0.3}, "Sc 3d": {"electrons_per_atom": 2.1, "centre_eV": -1.51, "lower_mark_eV": -5.0, "upper_mark_eV": -0.2}, "Zn 3d": {"electrons_per_atom": 9.9, "centre_eV": -7.26, "lower_mark_eV": -7.7, "upper_mark_eV": -6.8}}, "states_at_the_fermi_level_per_eV_per_atom": 0.57, "mean_states_per_eV_per_atom_in_ranges_from_the_fermi_level": {"−1.5 to 0 eV": 0.6, "−0.3 to 0 eV": 0.57, "0 to 0.3 eV": 0.66, "0 to 1.5 eV": 0.51}, "shares_at_the_fermi_level_percent": {"Y 4d": 33, "Sc 3d": 33, "Zn 3d": 2, "the rest": 32}, "states_at_the_fermi_level_per_eV_per_atom_of_its_element": {"Y 4d": 1.13, "Sc 3d": 1.12, "Zn 3d": 0.013}}, "ground_state": {"method": "r²SCAN", "program": "our DFT code", "energy_above_hull_meV_per_atom": 32, "magnetic_order": "none"}, "notes_on_the_results": {"notes": ["Within 1.5 eV of the Fermi level the density of states, per eV and atom and averaged over about 0.1 eV, is highest (0.76) at +0.30 eV. It stays above half of that from −1.43 to +1.08 eV. Within 1.5 eV of the Fermi level it is lowest (0.35) at the lower end of that range.", "The remaining notes are on the crystal's structure and ground state.", "The crystal lies 32 meV per atom above another structure of this formula, one built by analogy with a form of YMgZn₄, in space group P6/mmm."]}, "run_times": {"this_property": ["Our DFT code, r²SCAN single point with density of states (6 atoms, 10×10×10 k-mesh, 17×17×17 k-mesh for the density of states): 30 s on 16 vCPUs (Intel Xeon)."]}}